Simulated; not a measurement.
{"formula": "BaSr2BiO6", "space_group": "P2_1/c", "property": "plasma frequency and Fermi velocity", "method": {"name": "r²SCAN", "program": "The DFT code and BoltzTraP2 26.3.1", "known_error": "In our tests on 28 metals, its plasma frequencies missed the measured ones by 13% in the median and were mostly too high, most of all in the magnets Fe and FeSn, at 1.7 and 2.6 times the measured."}, "notes": ["BoltzTraP2 interpolated the bands from 472 irreducible k-points. The sums over the Fermi surface are at 300 K, without spin–orbit coupling. The plasma frequency is Drude's, unscreened. All electrons are taken to have one mean free path λ, which isn't calculated. Correlations that make electrons heavier are left out.", "These are the figures of the magnetic order that is given, and can change much with that order.", "The remaining notes are on the crystal's structure and ground state.", "r²SCAN can give a metal moments that are too large, or that the real one lacks, and can choose the wrong order."], "caution": "Some of these results are doubtful; see the notes after them.", "structure": {"cell": {"a": 6.066, "b": 6.472, "c": 10.509, "beta": 124.1}, "sites": [["Ba", "2a", 0, 0, 0], ["Sr", "4e", 0.2163, 0.0477, 0.7302], ["Bi", "2d", 0.5, 0, 0.5], ["O", "4e", 0.174, 0.1662, 0.4613], ["O", "4e", 0.2402, 0.738, 0.4033], ["O", "4e", 0.4138, 0.0927, 0.2842]], "relaxed_in": "r²SCAN", "starting_structure": "a calculated one from the Alexandria database"}, "values": {"plasma_frequency_eV": 0.62, "rms_fermi_velocity_1e5_m_per_s": 1.04, "resistivity_times_mean_free_path_1e-16_ohm_m2": 149, "lowest_plasma_frequency_eV": 0.53, "highest_plasma_frequency_eV": 0.67, "resistivity_times_mean_free_path_along_best_axis_1e-16_ohm_m2": 125, "resistivity_times_mean_free_path_along_worst_axis_1e-16_ohm_m2": 184, "spin_polarisation_of_current_percent": -99}, "ground_state": {"method": "r²SCAN", "program": "dft", "energy_above_hull_meV_per_atom": 123, "magnetic_order": "ferromagnetic", "kind_of_order_is_decided_in_this_method": false}, "notes_on_the_results": {"notes": ["The plasma frequency is 0.67 eV along b, 0.66 at 5° from the normal to the ab plane and 0.53 at 5° from a, with a root mean square of 0.62.", "The resistivity times λ is 125 × 10⁻¹⁶ Ω m² along b, 149 at 2° from the normal to the ab plane and 184 at 2° from a, with a harmonic mean of 149.", "The mean plasma frequency is 0.03 eV for the majority spin and 0.62 eV for the minority spin, which add in squares. In these sums the two spins have 0.00 and 0.23 states per eV and atom. With one relaxation time, the current's spin polarisation is 99%, in favour of the minority spin.", "In this method it has few carriers, whose number rests on a slight overlap of the bands, so these figures are only rough.", "The remaining notes are on the crystal's structure and ground state.", "The magnetic order is undecided, since the lowest states are too close to rank with confidence.", "The crystal's carriers and moments are those of holes in its anions' p bands. A functional without exact exchange spreads such holes too far, and so can a hybrid on the same symmetric structure. A real crystal would probably trap them, on single anions or in bonds between two, and not be a magnetic metal."]}, "run_times": {"this_property": ["r²SCAN single point with band energies, 5 runs (20 atoms, 280 k-points, spin-polarised): from 48 s (bands at 320 k-points) to 2.6 min (bands at 472 k-points) on 16 vCPUs, summing to 6.9 min.", "BoltzTraP2, band interpolation and Boltzmann transport, 3 runs (20 atoms): from 7 s (15 bands, 74 irreducible k-points) to 8 s (16 bands, 472 irreducible k-points) on 4 vCPUs (AMD EPYC), summing to 22 s.", "Together these used 1.9 vCPU-hours."]}}